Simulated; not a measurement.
{"property": "formation energy and charge levels of a defect in a 2D semiconductor or insulator", "host": "monolayer WSe₂ (2H)", "formula": "WSe2", "defect": "B on a site of Se", "symbol": "B_Se", "series": ["Atoms on a site of Se, in monolayer WSe₂, with what is put in changing", "Monolayers with B on the site of an anion, with the host changing", "B_Se in monolayer WSe₂, with the biaxial strain changing"], "method": "Plane-wave PAW DFT in our DFT code, on a free-standing monolayer that repeats only in its plane, with no symmetry and no vibrations. r²SCAN+rVV10 made 66 rough relaxations in a cell of 48 sites at one k-point, from different sites, remade bonds, random moves and net spins, and from the lowest neutral shapes among 120 relaxations in the learned potential PET-MAD and in another. r²SCAN+rVV10 relaxed the lowest few at each charge in the main cell of 108 sites at Γ, and HSE06, which has no dispersion here, relaxed the lowest few of those, and each charge's shape at the next. r²SCAN+rVV10 also tried HSE06's lowest. rev-vdW-DF2 relaxed only r²SCAN+rVV10's lowest, or failing that HSE06's. Each of these three functionals has its own lattice, which is held. Forces were brought under 0.025 eV/Å. The charges from −2 to +2 were tried. The screened hybrid is a single point on HSE06's structure. It is r²SCAN with a share of exact exchange that follows the sheet's calculated screening, from 6% at short range to 100% at long range. Spin–orbit coupling is only in the values that name it, which are single points with any moment along the normal. Each listed charge's lowest state in the main cell was tested by our DFT code's search for lower electronic states. A charged cell is corrected to a lone defect by our own form of the dielectric-slab correction (after Komsa and others, Phys. Rev. X 4, 031044), with r²SCAN+rVV10's static polarisabilities and the far atoms' potentials.", "lab_check_and_known_error": "This kind missed its lab check for levels, sites and ionisation energies, and passed it for the type of doping. The levels were measured by tunnelling in Mo and W dichalcogenides on substrates, while these sheets are free, and are themselves uncertain by 0.1 to 0.35 eV. With spin–orbit shifts added, HSE06's one-electron levels missed 21 measured depths by 0.30 eV on average (14% of the gap, against a mark of 10%), mostly by being shallower, and ordered 87% of clearly different pairs rightly. Its charge transition levels missed 12 by 0.29 eV (15%), the screened hybrid's by 0.27 (14%), and both ordered only 55% rightly. HSE06 had the measured type of doping in 24 of 26 cases, and the site, shape or spin in 10 of 14, some of them measured on thicker crystals, and two hosts' ionisation energies missed by 3% on average. Before doubtful measurements were set aside those were 25 of 29, 10 of 15 and, for three hosts, 6%. No formation energy was checked against a measurement. In r²SCAN+rVV10, and mostly in Mo and W dichalcogenides, a cell about twice as large moved formation energies and levels by 0.02 eV on average (under 1% of the mean energy or gap), though a shallow carrier's can move by 0.2. In that functional VASP repeated 49 formation energies to 0.02 eV on average (0.7% of their mean size), and 99 levels to under 0.01 eV (0.3% of the gap). In 59 cases from across this kind, a search with three times the starts found an HSE06 state that was over 0.1 eV lower (4% of a typical gap) at 10 of 195 charges, by up to 0.85 eV, though at none in a Mo or W dichalcogenide.", "definitions": "A defect counts as named while its guests stay near their sites and no other atom leaves its own by most of a bond. Other defects of the same atoms, such as swaps, weren't searched in full. Charge transition levels are thermodynamic, between the lowest shapes and spins found at each charge, and include the weakly screened energy of charging a sheet in vacuum. Of the band gaps, only the screened hybrid's and G₀W₀'s have that energy too, so a level just beyond another method's edge (a negative depth) can be inside a free sheet's gap. The screened hybrid's depths can be a few tenths of an eV too large, as its gap is mostly wider than G₀W₀'s and lacks spin–orbit coupling. A substrate or a dielectric would narrow the gap, and make donors and acceptors shallower. A carrier spreads over the cell if its mean weight on the outer half of the atoms is over 60% of that on all. A charge that is only such a carrier isn't counted, and a method that doesn't hold a charge has no value for its levels. A defect that is positive at mid-gap acts as a donor, and one that is negative as an acceptor, while a neutral one may still be a deep trap. There two charges are given where a level lies within 0.1 eV, and a neutral defect's spread carrier counts as given up. The screening length is 2π times the in-plane polarisability. One-electron levels are Kohn–Sham eigenvalues above that method's valence band, aligned by the far atoms with no charge correction. They're among the ten bands on either side of the last filled one, less those that spread over the cell. Without spin or spin–orbit coupling each holds two electrons. HSE06's solid reservoirs have r²SCAN+rVV10's cells, which are scaled to its own minimum unless they hold layers, chains or molecules. In a limit that is rich in one of the host's elements, the monolayer sets the other's, and no further compound is considered. A method in which the monolayer is unstable against its elements has no such limits. Heights count from the bent sheet, and nearest atoms are in Å from the defect's middle, with z along the normal. Moments are Hirshfeld's. A small v is a vacancy.", "notes": ["At the charge +2, r²SCAN+rVV10 didn't hold a further hole at the defect.", "In r²SCAN+rVV10 the level to the charge -2 lies well inside the conduction band, and isn't listed."], "host_values": {"lattice_constants_Å": {"HSE06": [3.287], "r²SCAN+rVV10": [3.299], "rev-vdW-DF2": [3.304]}, "bonds_in_HSE06_Å": {"W–Se": [2.52]}, "band_gap_eV": {"HSE06": 2.08, "screened hybrid": 2.58, "r²SCAN+rVV10": 1.7, "rev-vdW-DF2": 1.6, "r²SCAN+rVV10 with spin–orbit coupling": 1.41, "G₀W₀ from r²SCAN, on HSE06's structure": 2.35}, "valence_band_from_the_vacuum_eV": {"HSE06": -5.47, "screened hybrid": -5.77, "r²SCAN+rVV10": -5.34, "rev-vdW-DF2": -5.31, "r²SCAN+rVV10 with spin–orbit coupling": -5.09}, "static_screening_length_in_r²SCAN+rVV10_Å": 44.1, "formation_energy_eV_per_formula_unit": {"HSE06": -1.94, "r²SCAN+rVV10": -1.62, "rev-vdW-DF2": -1.48}}, "formation_energy_when_neutral_eV": {"from α-B and solid Se (P3_121)": {"HSE06": 3.54, "r²SCAN+rVV10": 3.43, "rev-vdW-DF2": 3.27}, "on the two limits": "They are lower bounds, since a guest's own compounds with the host's elements may form first, which can raise them by several eV.", "W-rich, with B from α-B": {"HSE06": 2.57, "r²SCAN+rVV10": 2.62, "rev-vdW-DF2": 2.53}, "Se-rich, with B from α-B": {"HSE06": 3.54, "r²SCAN+rVV10": 3.43, "rev-vdW-DF2": 3.27}}, "charge_with_the_Fermi_level_at_mid_gap": {"HSE06": "-1", "screened hybrid": "-1", "r²SCAN+rVV10": "-1", "rev-vdW-DF2": "-1"}, "charges_stable_within_the_gap": {"HSE06": [0, -1], "screened hybrid": [1, 0, -1]}, "charge_transition_levels": [{"transition": "(+1/0)", "from_the_vacuum_eV": {"HSE06": -5.58, "screened hybrid": -5.59, "r²SCAN+rVV10": -5.54, "rev-vdW-DF2": -5.51, "r²SCAN+rVV10 with spin–orbit coupling": -5.43}, "above_the_valence_band_eV": {"HSE06": -0.11, "screened hybrid": 0.18, "r²SCAN+rVV10": -0.2, "rev-vdW-DF2": -0.2, "r²SCAN+rVV10 with spin–orbit coupling": -0.34}, "below_the_conduction_band_eV": {"HSE06": 2.19, "screened hybrid": 2.4, "r²SCAN+rVV10": 1.9, "rev-vdW-DF2": 1.8, "r²SCAN+rVV10 with spin–orbit coupling": 1.75}}, {"transition": "(0/-1)", "from_the_vacuum_eV": {"HSE06": -4.75, "screened hybrid": -4.74, "r²SCAN+rVV10": -4.72, "rev-vdW-DF2": -4.74, "r²SCAN+rVV10 with spin–orbit coupling": -4.64}, "above_the_valence_band_eV": {"HSE06": 0.73, "screened hybrid": 1.03, "r²SCAN+rVV10": 0.62, "rev-vdW-DF2": 0.57, "r²SCAN+rVV10 with spin–orbit coupling": 0.45}, "below_the_conduction_band_eV": {"HSE06": 1.35, "screened hybrid": 1.55, "r²SCAN+rVV10": 1.08, "rev-vdW-DF2": 1.03, "r²SCAN+rVV10 with spin–orbit coupling": 0.96}}], "agreement_of_the_methods": "HSE06, r²SCAN+rVV10 and rev-vdW-DF2 agree on the sign of the formation energy from the elements, and span 0.27 eV, or 8% of the largest. HSE06, screened hybrid, r²SCAN+rVV10 and rev-vdW-DF2 agree on its charge at mid-gap. From the vacuum, the 4 functionals' (+1/0) levels span 0.08 eV, or 4% of HSE06's gap. From the vacuum, the 4 functionals' (0/-1) levels span 0.03 eV, or 1% of HSE06's gap.", "states": [{"charge": 1, "method": "HSE06", "net_spin_μB": 0, "structure": "One B lies 0.91 Å inwards and 0.14 Å sideways from a site of Se, with 3 W at 2.05 and 2.17 (×2) Å and 1 Se at 2.42 Å.", "Bader_charges_e": ["B -0.48"], "one_electron_levels_in_the_gap_eV": {"HSE06": ["0.49: empty, 62% on W, 29% on Se, 9% on B"], "r²SCAN+rVV10 with spin–orbit coupling": ["0.12 (×2): empty"]}, "charge_correction_eV": 0.73, "nearest_atoms": ["B 0.00 0.00 0.69", "W 1.62 0.93 -0.13", "W -1.87 0.79 -0.09", "W -0.24 -2.01 -0.09", "Se -0.13 -0.08 -1.73", "Se -1.73 2.70 1.59", "Se 1.47 -2.85 1.59", "Se 3.14 -0.06 1.61", "Se 1.52 2.75 1.61", "Se -3.39 -0.11 1.65", "Se -1.79 -2.89 1.65", "W -0.09 3.73 -0.04", "W 3.19 -1.95 -0.04"], "next_states_found": [{"higher_by_eV": {"HSE06": 0.12}, "net_spin_μB": 2, "structure": "One B lies 0.89 Å inwards from a site of Se, with 3 W at 2.12 (×2) and 2.15 Å and 1 Se at 2.44 Å."}]}, {"charge": 0, "method": "HSE06", "net_spin_μB": 1, "structure": "One B lies 0.85 Å inwards and 0.08 Å sideways from a site of Se, with 3 W at 2.08, 2.13 and 2.17 Å.", "largest_moments_μB": ["W 0.30", "W 0.19", "W 0.13", "B 0.06", "W 0.06"], "Bader_charges_e": ["B -0.46"], "one_electron_levels_in_the_gap_eV": {"HSE06": ["0.65: down, empty, 63% on W, 27% on Se, 10% on B"], "r²SCAN+rVV10 with spin–orbit coupling": ["0.19: empty"]}, "nearest_atoms": ["B 0.00 0.00 0.75", "W 1.67 0.90 -0.12", "W -1.76 0.85 -0.11", "W -0.09 -2.00 -0.11", "Se -0.05 -0.07 -1.75", "Se 1.57 -2.85 1.59", "Se -1.66 2.72 1.59", "Se 1.58 2.74 1.60", "Se -1.68 -2.86 1.61", "Se 3.21 -0.06 1.61", "Se -3.30 -0.08 1.62", "W -0.03 3.74 -0.05", "W 3.26 -1.95 -0.05"]}, {"charge": -1, "method": "HSE06", "net_spin_μB": 0, "structure": "One B lies 0.80 Å inwards from a site of Se, with 3 W at 2.13 Å.", "Bader_charges_e": ["B -0.43"], "one_electron_levels_in_the_gap_eV": {"HSE06": ["0.19 (×2): filled, 68% on W, 27% on Se, 5% on B"], "r²SCAN+rVV10 with spin–orbit coupling": ["0.16 (×2): filled"]}, "charge_correction_eV": 0.74, "nearest_atoms": ["B 0.00 0.00 0.79", "W 1.66 0.96 -0.12", "W 0.00 -1.92 -0.12", "W -1.67 0.96 -0.12", "Se 0.00 0.00 -1.78", "Se -3.23 0.00 1.59", "Se -1.61 2.79 1.60", "Se 1.61 -2.79 1.59", "Se -1.62 -2.79 1.59", "Se 3.22 0.00 1.59", "Se 1.61 2.80 1.59", "W 3.29 -1.90 -0.06", "W 0.00 3.80 -0.06", "W -3.29 -1.90 -0.06"]}], "run_times": ["r²SCAN+rVV10 single point in our DFT code (48 atoms): 18 s on 4 vCPUs (AMD EPYC).", "r²SCAN+rVV10 rough relaxations of the search, up to eight in turn, in our DFT code, 15 runs (48 atoms): 64 to 3,882 s each on 4 vCPUs (AMD EPYC, Intel Xeon).", "relaxations with a learned potential, and not DFT (48 atoms): 5 s on one shared H100.", "relaxations with the learned potential PET-MAD, and not DFT (48 atoms): 94 s on 16 vCPUs (AMD EPYC).", "r²SCAN+rVV10 single point in our DFT code, 5 runs (108 atoms): 36 to 85 s each on 16 vCPUs (AMD EPYC).", "r²SCAN+rVV10 relaxation in our DFT code, 6 runs (108 atoms): 66 to 272 s each on 16 vCPUs (AMD EPYC, Intel Xeon).", "HSE06 single point in our DFT code (108 atoms): 14 s on one H200.", "HSE06 relaxation in our DFT code, 2 runs (108 atoms): 14 to 17 s each on one H200.", "HSE06 relaxation in our DFT code, 2 runs (108 atoms): 343 to 443 s each on 16 vCPUs (AMD EPYC).", "HSE06 search for a lower electronic state in our DFT code, 3 runs (108 atoms): 39 to 52 s each on one H200.", "r²SCAN+rVV10 search for a lower electronic state in our DFT code, 3 runs (108 atoms): 335 to 517 s each on 16 vCPUs (AMD EPYC).", "screened hybrid single point in our DFT code (108 atoms): 24 s on one H100.", "screened hybrid single point with a search for a lower electronic state in our DFT code, 3 runs (108 atoms): 43 to 104 s each on one H200.", "rev-vdW-DF2 single point in our DFT code (108 atoms): 27 s on 16 vCPUs (AMD EPYC).", "rev-vdW-DF2 relaxation with a search for a lower electronic state in our DFT code, 3 runs (108 atoms): 71 to 225 s each on 16 vCPUs (AMD EPYC).", "r²SCAN+rVV10 spin–orbit single point in our DFT code (108 atoms): 14 s on one H100.", "r²SCAN+rVV10 spin–orbit single point with a search for a lower electronic state in our DFT code, 3 runs (108 atoms): 20 to 41 s each on one H200."]}